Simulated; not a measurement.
{"formula": "Rb3CoF6", "space_group": "C2/m", "property": "infrared spectrum", "method": {"name": "r²SCAN+U (U = 2.3 eV on Co), from the harmonic vibrations at Γ and the Born charges, with those charges from Berry phases, and with the electronic permittivity in HSE06", "program": "dft", "known_error": "In our tests of r²SCAN on 200 measured infrared and Raman lines of 41 crystals, half of the frequencies were within 1.6% and nine in ten within 7%, soft ones worst, but no intensity was compared with a measurement; none of those tests was on a magnet."}, "notes": ["In our tests HSE06's electronic permittivity was 5% below the measured one in MnO, and 7 to 25% below PBEsol+U's in four oxides.", "By symmetry, the optical modes are 7Ag + 5Bg, seen in Raman spectra alone; and 6Au + 9Bu, seen in infrared spectra alone.", "Only a few kinds of bond are examined in naming a mode's motion, so it may also stretch others.", "The lines are at their harmonic, transverse frequencies. Stability away from Γ wasn't calculated. Intensities are areas, averaged over directions and for a mole of the formula as it's written. A relative one has the largest as 100, and is null where symmetry forbids the line. Brackets give the direction of the field that is absorbed. Only the main shares of the kinetic energy are given.", "The remaining notes are on the crystal's structure and ground state.", "In our tests on five chlorides and bromides, the gap in r²SCAN with a U was up to 1.5 eV too narrow. We have tested no fluoride, whose gap may be several eV too narrow.", "r²SCAN+U can choose the wrong magnetic order, or give one to a crystal that really has none.", "With a U, an order of the d orbitals can distort a crystal far more than it really does."], "caution": "Some of these results are doubtful; see the notes after them.", "structure": {"cell": {"a": 10.782, "b": 6.225, "c": 6.488, "beta": 123.04}, "sites": [["Rb", "2a", 0, 0, 0], ["Rb", "4i", 0.2416, 0, 0.7348], ["Co", "2d", 0, 0.5, 0.5], ["F", "4i", 0.2958, 0, 0.2163], ["F", "8j", 0.0475, 0.2803, 0.3483]], "relaxed_in": "r²SCAN+U (U = 2.3 eV on Co)", "starting_structure": "a calculated one from the Materials Cloud three-dimensional crystals database, as copied in the data set Massive Atomic Diversity"}, "values": {"infrared_active_lines": 15, "strongest_line_cm-1": 477, "its_intensity_km_per_mol": 457, "total_intensity_km_per_mol": 1957, "highest_polar_longitudinal_frequency_cm-1": 541, "lines": [{"frequency_cm-1": 30, "symmetry": "Bg", "relative_intensity": null, "raman_active": true, "kinetic_energy": "F 78%, Rb 22%", "motion": "turns CoF₆ groups"}, {"frequency_cm-1": 54, "symmetry": "Bg", "relative_intensity": null, "raman_active": true, "kinetic_energy": "F 61%, Rb 39%", "motion": "turns CoF₆ groups"}, {"frequency_cm-1": 73, "symmetry": "Ag", "relative_intensity": null, "raman_active": true, "kinetic_energy": "Rb 97%"}, {"frequency_cm-1": 74, "symmetry": "Au (∥ b)", "relative_intensity": 13, "raman_active": false, "kinetic_energy": "Rb 71%, F 23%"}, {"frequency_cm-1": 82, "symmetry": "Bu (⊥ b)", "relative_intensity": 13, "raman_active": false, "kinetic_energy": "Rb 75%, F 18%"}, {"frequency_cm-1": 88, "symmetry": "Ag", "relative_intensity": null, "raman_active": true, "kinetic_energy": "Rb 100%"}, {"frequency_cm-1": 90, "symmetry": "Bg", "relative_intensity": null, "raman_active": true, "kinetic_energy": "F 66%, Rb 34%", "motion": "turns CoF₆ groups"}, {"frequency_cm-1": 95, "symmetry": "Bu (⊥ b)", "relative_intensity": 5, "raman_active": false, "kinetic_energy": "Rb 84%"}, {"frequency_cm-1": 106, "symmetry": "Ag", "relative_intensity": null, "raman_active": true, "kinetic_energy": "F 97%", "motion": "turns CoF₆ groups"}, {"frequency_cm-1": 107, "symmetry": "Au (∥ b)", "relative_intensity": 17, "raman_active": false, "kinetic_energy": "Rb 54%, F 42%"}, {"frequency_cm-1": 112, "symmetry": "Bu (⊥ b)", "relative_intensity": 19, "raman_active": false, "kinetic_energy": "Rb 60%, F 34%"}, {"frequency_cm-1": 140, "symmetry": "Bu (⊥ b)", "relative_intensity": 25, "raman_active": false, "kinetic_energy": "Rb 53%, F 34%"}, {"frequency_cm-1": 150, "symmetry": "Au (∥ b)", "relative_intensity": 3, "raman_active": false, "kinetic_energy": "F 87%", "motion": "bends CoF₆ groups"}, {"frequency_cm-1": 168, "symmetry": "Bg", "relative_intensity": null, "raman_active": true, "kinetic_energy": "F 95%", "motion": "stretches Co–F antisymmetrically"}, {"frequency_cm-1": 178, "symmetry": "Bu (⊥ b)", "relative_intensity": 2, "raman_active": false, "kinetic_energy": "F 91%", "motion": "bends CoF₆ groups"}, {"frequency_cm-1": 179, "symmetry": "Au (∥ b)", "relative_intensity": 0, "raman_active": false, "kinetic_energy": "F 95%", "motion": "bends CoF₆ groups"}, {"frequency_cm-1": 232, "symmetry": "Ag", "relative_intensity": null, "raman_active": true, "kinetic_energy": "F 100%", "motion": "bends CoF₆ groups"}, {"frequency_cm-1": 235, "symmetry": "Bg", "relative_intensity": null, "raman_active": true, "kinetic_energy": "F 100%", "motion": "bends CoF₆ groups"}, {"frequency_cm-1": 255, "symmetry": "Ag", "relative_intensity": null, "raman_active": true, "kinetic_energy": "F 100%", "motion": "bends CoF₆ groups"}, {"frequency_cm-1": 266, "symmetry": "Au (∥ b)", "relative_intensity": 10, "raman_active": false, "kinetic_energy": "F 61%, Co 37%", "motion": "bends CoF₆ groups"}, {"frequency_cm-1": 272, "symmetry": "Bu (⊥ b)", "relative_intensity": 15, "raman_active": false, "kinetic_energy": "F 62%, Co 36%", "motion": "bends CoF₆ groups"}, {"frequency_cm-1": 280, "symmetry": "Bu (⊥ b)", "relative_intensity": 13, "raman_active": false, "kinetic_energy": "F 66%, Co 32%", "motion": "bends CoF₆ groups"}, {"frequency_cm-1": 372, "symmetry": "Ag", "relative_intensity": null, "raman_active": true, "kinetic_energy": "F 100%", "motion": "stretches Co–F antisymmetrically"}, {"frequency_cm-1": 430, "symmetry": "Bu (⊥ b)", "relative_intensity": 93, "raman_active": false, "kinetic_energy": "F 65%, Co 35%", "motion": "stretches Co–F antisymmetrically"}, {"frequency_cm-1": 463, "symmetry": "Bu (⊥ b)", "relative_intensity": 98, "raman_active": false, "kinetic_energy": "F 68%, Co 32%", "motion": "stretches Co–F antisymmetrically"}, {"frequency_cm-1": 477, "symmetry": "Au (∥ b)", "relative_intensity": 100, "raman_active": false, "kinetic_energy": "F 65%, Co 35%", "motion": "stretches Co–F antisymmetrically"}, {"frequency_cm-1": 517, "symmetry": "Ag", "relative_intensity": null, "raman_active": true, "kinetic_energy": "F 100%", "motion": "stretches Co–F symmetrically"}]}, "ground_state": {"method": "r²SCAN+U", "program": "dft", "energy_above_hull_meV_per_atom": 0, "magnetic_order": "antiferromagnetic"}, "notes_on_the_results": {"notes": ["The second strongest line, at 463 cm⁻¹, is 98% as strong as the strongest, so a small error could make them change places.", "The Born charges, as means over directions and each element's atoms, are 1.26 for Rb, 2.99 for Co and −1.13 for F. A line's dipole needn't follow from the mean Born charges, since their principal values run from −1.76 to −0.79 for F.", "The remaining notes are on the crystal's structure and ground state.", "The crystal's relaxation began in space group Fm-3m with 10 atoms in the primitive cell, and didn't keep that symmetry."]}, "run_times": {"this_property": ["r²SCAN+U finite-difference Γ-point phonons with their ground state (20 atoms, 48 k-points, spin-polarised): 53 min on 16 vCPUs (AMD EPYC).", "r²SCAN+U single point with Berry-phase polarisation, 19 runs (20 atoms, 75 k-points, spin-polarised): 9 to 46 s each on 16 vCPUs, summing to 10 min.", "HSE06 single point (20 atoms, 15 k-points, spin-polarised): 3.9 min on 16 vCPUs (AMD EPYC).", "HSE06 DFPT permittivity and Born charges with their ground state (20 atoms, 15 k-points, further k-points of its own for the field's response, spin-polarised): 3.1 min on 32 vCPUs (AMD EPYC).", "Together these used 20 vCPU-hours."]}}